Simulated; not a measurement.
{"title": "In dissolved in WSi₂", "series": ["Guests in WSi₂, between the sites", "Guests in WSi₂, on the Si site", "Guests in WSi₂, on the W site", "In in silicides, between the sites", "In in silicides, on a metal's site", "In in silicides, on a non-metal's site"], "method": "Plane-wave PAW DFT in our DFT code, in a neutral periodic cell of the ideal crystal, of fixed size, at 0 K, with no zero-point energy or spin–orbit coupling. The learned potential PET-OMat-S 1.0 proposed starting structures, and gives none of the values. r²SCAN relaxed them with quicker settings: a 2×2×2 k-mesh, a smearing of 0.2 eV, coarser grids, larger cores for a host's late metals, and plane waves that fade out around 390 eV. r²SCAN's energies are single points at those structures, on a 5×5×5 mesh (interpolated from a coarser one) with that cutoff at 390 eV and a search for lower electronic and magnetic states, and are extrapolated from a smearing of 0.1 eV to none. PBEsol, RPBE and optB86b-vdW gave single points on the coarse mesh, with spin only where r²SCAN has moments and with those structures stretched to each one's own lattice, and take r²SCAN's correction for the mesh.", "definitions": "A solution energy is that of putting one guest atom in the crystal, and is positive where that costs energy. The guest comes from body-centred tetragonal In. A removed host atom goes to a reservoir at either of two limits. Each is where the host meets that pure element (body-centred cubic W; diamond-cubic Si) or, if that comes first, where the other element's vacancies cost nothing. Each method has its own limits, which are named as in r²SCAN. These are outer bounds, which ignore antisites, the host's other compounds and any that the guest would form. A relaxation volume is by how much the defect would swell the crystal at a fixed shape (which the bulk modulus also assumes), from the cell's pressure. The strain energy is roughly what that swelling would take off the solution energy, and hasn't been taken off. A route's highest saddle includes the making of any vacancy, and so is its activation energy in equilibrium, along its easiest direction. Routes and sites that aren't listed aren't compared, and may be lower.", "known_errors": "These solution energies haven't been checked against measurements. Interstitials' barriers in compounds haven't been checked against measurements. In compounds, activation energies were on average 51% off the measured ones, and 9 of 10 were too high. That misses our mark for the values. In tests, a final mesh 1.6 times as dense moved 9 solution energies by 0.03 eV on average (0.9% of their size, and 0.06 eV at most). Cells of twice the size moved 15 solution energies by 0.05 eV on average (1.4% of their size, and 0.19 eV at most). VASP in our DFT code's place moved 9 solution energies by 0.01 eV on average (0.3% of their size, and 0.03 eV at most).", "doubts": ["Some of these results are doubtful; see the notes after them."], "host": {"name": "WSi₂", "structure": "tetragonal MoSi₂ type", "space_group": "I4/mmm (139)", "r²SCAN lattice constants, Å": [3.212, 3.212, 7.804], "r²SCAN bulk modulus, GPa": 234, "supercell": "192 sites, at least 15.03 Å from their images", "formation energy, eV per atom": {"r²SCAN": -0.31, "PBEsol": -0.45, "RPBE": -0.3, "optB86b-vdW": -0.31}, "r²SCAN mean Bader charges, e": {"W": 0.09, "Si": -0.04}, "r²SCAN chemical potentials, in eV from the pure elements'": {"W-rich": {"W": 0.0, "Si": -0.47}, "Si-rich": {"W": -0.94, "Si": 0.0}}}, "sites": {"on the W site": {"solution energy, eV": {"against pure W": {"r²SCAN": 5.53, "PBEsol": 5.23, "RPBE": 5.22, "optB86b-vdW": 5.14}, "W-rich": {"r²SCAN": 5.53, "PBEsol": 5.23, "RPBE": 5.22, "optB86b-vdW": 5.14}, "Si-rich": {"r²SCAN": 4.6, "PBEsol": 3.89, "RPBE": 4.31, "optB86b-vdW": 4.22}}, "agreement": "r²SCAN, PBEsol, RPBE and optB86b-vdW put its value against pure W from 5.14 to 5.53 eV, a spread of 7% of r²SCAN's value.", "in r²SCAN": {"guest's nearest atoms' distances, Å": {"Si": [2.71, 2.71, 2.75, 2.75, 2.75, 2.75, 2.75, 2.75, 2.75, 2.75], "W": [3.2, 3.2, 3.21, 3.21]}, "guest's Bader charge, e": 0.57, "guest's Bader volume, Å³": 14.5, "guest's moment, μB": 0.0, "relaxation volume, Å³": 10.8, "those distances in the perfect crystal, Å": {"Si": [2.61, 2.61, 2.61, 2.61, 2.61, 2.61, 2.61, 2.61, 2.61, 2.61], "W": [3.21, 3.21, 3.21, 3.21]}, "guest's distance from the site, Å": 0.0, "largest move of a host atom, Å": 0.15, "strain energy of the fixed cell, eV": 0.03, "atoms around the guest (x y z from it, Å)": "Si 0.00 0.00 2.71; Si 0.00 0.00 -2.71; Si -1.70 -1.71 1.32; Si -1.70 -1.71 -1.32; Si -1.70 1.71 -1.32; Si -1.70 1.71 1.31; Si 1.71 -1.70 1.31; Si 1.71 -1.70 -1.31; Si 1.71 1.71 1.31; Si 1.71 1.71 -1.31; W -3.20 0.00 0.00; W 0.00 -3.20 0.00; W 0.00 3.21 0.00; W 3.21 0.00 0.00"}}, "on the Si site": {"solution energy, eV": {"against pure Si": {"r²SCAN": 2.34, "PBEsol": 2.44, "RPBE": 2.45, "optB86b-vdW": 2.27}, "W-rich": {"r²SCAN": 1.87, "PBEsol": 1.77, "RPBE": 1.99, "optB86b-vdW": 1.81}, "Si-rich": {"r²SCAN": 2.34, "PBEsol": 2.44, "RPBE": 2.45, "optB86b-vdW": 2.27}}, "agreement": "r²SCAN, PBEsol, RPBE and optB86b-vdW put its value against pure Si from 2.27 to 2.45 eV, a spread of 8% of r²SCAN's value.", "in r²SCAN": {"guest's nearest atoms' distances, Å": {"Si": [2.65, 2.67, 2.67, 2.67, 2.67, 3.19, 3.2, 3.2, 3.2], "W": [2.67, 2.73, 2.73, 2.73, 2.73]}, "guest's Bader charge, e": 0.29, "guest's Bader volume, Å³": 13.9, "guest's moment, μB": 0.0, "relaxation volume, Å³": 9.2, "those distances in the perfect crystal, Å": {"Si": [2.58, 2.63, 2.63, 2.63, 2.63, 3.21, 3.21, 3.21, 3.21], "W": [2.61, 2.61, 2.61, 2.61, 2.61]}, "guest's distance from the site, Å": 0.05, "largest move of a host atom, Å": 0.1, "strain energy of the fixed cell, eV": 0.02, "atoms around the guest (x y z from it, Å)": "Si 0.00 0.00 2.65; Si 1.64 1.65 -1.31; Si 1.64 -1.65 -1.31; W 0.00 0.00 -2.67; Si -1.65 -1.64 -1.31; Si -1.65 1.64 -1.31; W 1.66 1.66 1.38; W 1.66 -1.66 1.38; W -1.66 1.66 1.38; W -1.66 -1.66 1.38; Si 3.19 0.00 0.05; Si 0.00 3.20 0.05; Si 0.00 -3.20 0.05; Si -3.20 0.00 0.05"}}, "added, as an interstitial": {"solution energy, eV": {"r²SCAN": 8.35, "PBEsol": 8.29, "RPBE": 8.22, "optB86b-vdW": 8.03}, "agreement": "r²SCAN, PBEsol, RPBE and optB86b-vdW put it from 8.03 to 8.35 eV, a spread of 4% of r²SCAN's value.", "in r²SCAN": {"form": "The guest is on a site of Si, 0.05 Å from its centre. An atom of Si (3.7 Å from the guest) lies off the sites, 2.17 Å from an atom of Si.", "guest's nearest atoms' distances, Å": {"Si": [2.58, 2.63, 2.66, 2.68, 2.72, 3.18, 3.19, 3.24, 3.29], "W": [2.69, 2.71, 2.73, 2.73, 2.75]}, "guest's moment, μB": 0.0, "relaxation volume, Å³": 27.9, "atoms around the guest (x y z from it, Å)": "Si -1.71 -1.24 -1.48; Si -0.04 -0.01 2.63; Si 1.61 1.65 -1.34; Si 1.65 -1.60 -1.37; W 1.63 1.65 1.36; W -0.02 0.01 -2.71; Si -1.69 1.67 -1.33; W 1.66 -1.65 1.39; W -1.71 1.64 1.36; W -1.72 -1.68 1.34; Si 3.18 0.00 0.03; Si -0.04 3.18 0.03; Si 0.43 -3.21 0.08; Si -3.29 0.03 0.05", "strain energy of the fixed cell, eV": 0.22}}}, "compared": {"W-rich": {"lowest of these sites": {"r²SCAN": "Si site", "PBEsol": "Si site", "RPBE": "Si site", "optB86b-vdW": "Si site"}, "each route's highest saddle over the guest on its lowest site, eV": {"as an interstitial": {"r²SCAN": 8.54, "PBEsol": 8.43, "RPBE": 8.13, "optB86b-vdW": 8.07}, "by Si vacancies": {"PBEsol": 2.3, "RPBE": 1.95, "optB86b-vdW": 2.09}}, "lowest of these routes": {"r²SCAN": "by Si vacancies", "PBEsol": "by Si vacancies", "RPBE": "by Si vacancies", "optB86b-vdW": "by Si vacancies"}}, "Si-rich": {"lowest of these sites": {"r²SCAN": "Si site", "PBEsol": "Si site", "RPBE": "Si site", "optB86b-vdW": "Si site"}, "each route's highest saddle over the guest on its lowest site, eV": {"as an interstitial": {"r²SCAN": 8.07, "PBEsol": 7.76, "RPBE": 7.67, "optB86b-vdW": 7.6}, "by Si vacancies": {"r²SCAN": 2.73, "PBEsol": 2.97, "RPBE": 2.41, "optB86b-vdW": 2.55}}, "lowest of these routes": {"r²SCAN": "by Si vacancies", "PBEsol": "by Si vacancies", "RPBE": "by Si vacancies", "optB86b-vdW": "by Si vacancies"}}}, "notes_on_the_results": {"doubts": ["In r²SCAN the guest and a vacancy on the Si sites still repel by 0.21 eV when 4.54 Å apart. If that comes from the cell's size, that site's solution, binding and activation energies are off by up to as much.", "With the quicker settings r²SCAN also found a structure 0.33 eV under the lowest interstitial, in which the defect has come apart or disordered the host. It isn't counted.", "The route as an interstitial has doubts, which its own record lists.", "The route by Si vacancies has doubts, which its own record lists."]}, "run_times": ["r²SCAN relaxation of the perfect supercell, in our DFT code (192 atoms): 130 s on 16 vCPUs (AMD EPYC).", "r²SCAN single points at the full cutoff, on the fine mesh with a search for lower electronic states, and on the coarse mesh, in our DFT code, 6 runs (192 to 193 atoms): 565 to 1,014 s each on 32 vCPUs (AMD EPYC, Intel Xeon).", "single points in PBEsol, RPBE, optB86b-vdW, in our DFT code, 4 runs (192 to 193 atoms): 189 to 1,224 s each on 8 vCPUs (AMD EPYC, Intel Xeon).", "relaxations of a reference crystal or molecule in each functional, in our DFT code, 8 runs (1 to 8 atoms): 4 to 53 s each on 8 vCPUs (AMD EPYC).", "a search for single sites' forms with the learned potential PET-OMat-S 1.0, which only proposes structures, 2 runs (192 atoms): 53 to 64 s each on 4 vCPUs (Intel Xeon).", "r²SCAN relaxations of one site, in our DFT code, 2 runs (192 atoms): 677 to 756 s each on 8 vCPUs (Intel Xeon).", "a search for forms and paths with the learned potential PET-OMat-S 1.0, which only proposes structures, 2 runs (193 atoms): 2,207 to 4,694 s each on 8 vCPUs (AMD EPYC, Intel Xeon).", "a stretch of the search for the lowest path, which is many r²SCAN relaxations and elastic bands, in our DFT code, 4 runs (193 atoms): 1,785 to 3,825 s each on 16 vCPUs (AMD EPYC, Intel Xeon)."]}